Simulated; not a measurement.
{"formula": "AlCr5Se8", "space_group": "F-43m", "property": "phonon spectrum", "method": {"name": "harmonic phonons by finite displacements in r²SCAN", "program": "The DFT code for the forces and phonopy 4.13 for the interpolation, with our own scripts for the force constants and sums", "known_error": "In our tests of r²SCAN on magnetic insulators, mostly with a U, the highest optical frequency at Γ, without any longitudinal shift, was typically 1% from the measured one and at worst 35% (17 crystals), and the entropy, which lacks the spins' part, up to 22% too low (4)."}, "notes": ["The force constants are from frozen waves at 3 distinct wavevectors, on a superlattice that is at least 14 Å across.", "The LO–TO splitting is from Born charges and ε∞ found by perturbation theory with PBEsol+U, on the crystal as relaxed in PBEsol+U, with a U of 2.8 eV on Cr, so the longitudinal modes and the highest frequency are less sure than the rest.", "The optical frequencies at Γ are without the shift of the longitudinal modes.", "The sums over the modes are given whether or not the crystal survives to each temperature, and leave out anharmonicity, thermal expansion and the spins' part.", "An instability between the calculated wavevectors could be missed, as could a weak one to a uniform strain.", "The Debye temperature is that of a Debye spectrum with the same mean frequency, and can lie far from the usual one, which rests on the sound waves.", "The dispersion's lines are in the reciprocal axes of the conventional cell, and run from Γ up to the wave that doubles the primitive cell. A point with * is interpolated, which is least sure for the lowest branches, and can make a real mode imaginary. At ζ = 0 the longitudinal modes have their shift for that direction.", "The remaining notes are on the crystal's structure and ground state.", "r²SCAN can choose the wrong magnetic order, or give one to a crystal that really has none."], "caution": "The crystal's structure or ground state is in some doubt; see the notes after the results.", "values": {"has_imaginary_modes": false, "highest_frequency_cm-1": 332, "optical_frequencies_at_gamma_cm-1": [95, 95, 95, 104, 104, 104, 120, 120, 120, 133, 133, 133, 138, 138, 145, 145, 171, 171, 171, 205, 218, 227, 227, 227, 230, 230, 234, 234, 234, 256, 256, 256, 276, 276, 276, 282, 322, 322, 322], "highest_longitudinal_frequency_at_gamma_cm-1": 330, "frequencies_at_zone_boundary_cm-1": {"L": [51, 51, 77, 77, 87, 105, 105, 107, 122, 122, 124, 127, 143, 143, 143, 145, 145, 147, 156, 156, 162, 162, 183, 199, 218, 218, 229, 232, 232, 238, 242, 242, 254, 254, 265, 265, 268, 276, 279, 318, 318, 327], "X": [65, 65, 81, 81, 100, 109, 110, 110, 115, 123, 123, 124, 137, 140, 141, 145, 148, 150, 150, 153, 164, 164, 180, 193, 217, 217, 229, 232, 240, 240, 241, 249, 251, 258, 258, 266, 266, 266, 276, 315, 315, 332]}, "dispersion_cm-1": {"(ζ, 0, 0)": {"ζ = 0": [0, 0, 0, 95, 95, 95, 104, 104, 104, 120, 120, 120, 133, 133, 133, 138, 138, 145, 145, 171, 171, 172, 205, 218, 227, 227, 228, 230, 230, 234, 234, 234, 256, 256, 258, 276, 276, 276, 282, 322, 322, 330], "ζ = 1/2*": [41, 41, 67, 90, 90, 102, 104, 104, 108, 118, 122, 122, 129, 141, 143, 144, 146, 146, 156, 163, 165, 165, 192, 202, 221, 221, 229, 231, 233, 237, 237, 240, 257, 257, 262, 269, 272, 272, 280, 318, 318, 331], "ζ = 1": [65, 65, 81, 81, 100, 109, 110, 110, 115, 123, 123, 124, 137, 140, 141, 145, 148, 150, 150, 153, 164, 164, 180, 193, 217, 217, 229, 232, 240, 240, 241, 249, 251, 258, 258, 266, 266, 266, 276, 315, 315, 332]}, "(ζ, ζ, 0)": {"ζ = 0": [0, 0, 0, 95, 95, 95, 104, 104, 104, 120, 120, 120, 133, 133, 133, 138, 138, 145, 145, 171, 171, 172, 205, 218, 227, 227, 228, 230, 230, 234, 234, 234, 256, 256, 258, 276, 276, 276, 282, 322, 322, 330], "ζ = 1/2*": [48, 59, 80, 84, 92, 96, 106, 106, 113, 115, 117, 138, 139, 143, 144, 144, 145, 150, 155, 159, 159, 162, 184, 198, 218, 220, 229, 231, 232, 239, 241, 242, 254, 258, 264, 267, 268, 272, 278, 318, 319, 327], "ζ = 1": [65, 65, 81, 81, 100, 109, 110, 110, 115, 123, 123, 124, 137, 140, 141, 145, 148, 150, 150, 153, 164, 164, 180, 193, 217, 217, 229, 232, 240, 240, 241, 249, 251, 258, 258, 266, 266, 266, 276, 315, 315, 332]}, "(ζ, ζ, ζ)": {"ζ = 0": [0, 0, 0, 95, 95, 95, 104, 104, 104, 120, 120, 120, 133, 133, 133, 138, 138, 145, 145, 171, 171, 172, 205, 218, 227, 227, 228, 230, 230, 234, 234, 234, 256, 256, 258, 276, 276, 276, 282, 322, 322, 330], "ζ = 1/4*": [31, 31, 66, 90, 90, 91, 105, 105, 111, 117, 117, 128, 137, 137, 138, 142, 142, 151, 151, 162, 167, 167, 196, 205, 222, 222, 231, 231, 232, 236, 238, 238, 256, 256, 264, 271, 271, 275, 282, 320, 320, 329], "ζ = 1/2": [51, 51, 77, 77, 87, 105, 105, 107, 122, 122, 124, 127, 143, 143, 143, 145, 145, 147, 156, 156, 162, 162, 183, 199, 218, 218, 229, 232, 232, 238, 242, 242, 254, 254, 265, 265, 268, 276, 279, 318, 318, 327]}}, "density_of_states": {"bin_width_cm-1": 20, "percent_of_modes": [0, 1, 2, 3, 7, 10, 8, 16, 5, 3, 4, 11, 9, 11, 0, 4, 3]}, "mean_frequency_cm-1": 184, "mean_frequency_by_element_cm-1": {"Al": 285, "Cr": 209, "Se": 155}, "debye_temperature_of_the_mean_frequency_K": 352, "widest_gap_cm-1": 32, "branch_groups": [{"branches": 39, "range_cm-1": [0, 282], "kinetic_energy_percent": {"Se": 60, "Cr": 38}}, {"branches": 3, "range_cm-1": [314, 332], "kinetic_energy_percent": {"Al": 80, "Se": 16}}], "zero_point_energy_meV_per_atom": 34.1, "vibrational_free_energy_meV_per_atom": {"50 K": 34, "100 K": 31, "200 K": 14, "298 K": -14, "600 K": -141, "1000 K": -369}, "vibrational_entropy_J_per_K_mol_atoms": {"50 K": 2.7, "100 K": 9.7, "200 K": 22.4, "298 K": 31.3, "600 K": 48.1, "1000 K": 60.7}, "isochoric_heat_capacity_J_per_K_mol_atoms": {"50 K": 6.0, "100 K": 14.6, "200 K": 21.3, "298 K": 23.2, "600 K": 24.5, "1000 K": 24.8}, "isochoric_specific_heat_at_298_K_J_per_g_K": 0.353, "mean_on_site_force_constant_N_per_m": {"Al": 138, "Cr": 148, "Se": 129}, "rms_displacement_along_one_axis_at_298_K_Å": {"Al": 0.087, "Cr": 0.087, "Se": 0.086}, "rms_displacement_along_one_axis_at_0_K_Å": {"Al": 0.051, "Cr": 0.044, "Se": 0.041}}, "structure": {"cell": {"a": 10.602}, "sites": [["Al", "4a", 0, 0, 0], ["Cr", "4c", 0.25, 0.25, 0.25], ["Cr", "16e", 0.6221, 0.6221, 0.6221], ["Se", "16e", 0.3851, 0.3851, 0.3851], ["Se", "16e", 0.8677, 0.8677, 0.8677]], "relaxed_in": "r²SCAN", "starting_structure": "a calculated one from the Alexandria database"}, "ground_state": {"method": "r²SCAN", "program": "dft", "energy_above_hull_meV_per_atom": 0, "magnetic_order": "ferromagnetic"}, "notes_on_the_results": {"notes": ["The zone's boundary is listed only where a wave doubles the cell. The softest mode there has 70% of its kinetic energy on Se and 29% on Cr, and moves the atoms mostly across the wavevector. Se moves furthest.", "The forces are those of its calculated ferromagnetic order at 0 K.", "The remaining notes are on the crystal's structure and ground state.", "Without a U, the gap in r²SCAN of a compound with moments on an open d shell can be several times too narrow."]}, "run_times": {"this_property": ["r²SCAN single point (14 atoms, 6×6×6 k-mesh, spin-polarised): 59 s on 4 vCPUs (AMD EPYC).", "r²SCAN single point, 24 runs (spin-polarised): from 88 s (14 atoms, 6×6×6 k-mesh) to 5.9 min (28 atoms, 108 k-points) on 16 vCPUs, summing to 71 min.", "PBEsol+U single point, 14 runs (14 atoms, spin-polarised): from 8 s (16 k-points, light settings) to 27 s (3×3×3 k-mesh) on 4 vCPUs (AMD EPYC), summing to 4.1 min.", "PBEsol+U search for the lowest filling of the orbitals, 2 runs (14 atoms, 2×2×2 k-mesh, spin-polarised, light settings): 6 to 11 s each on 4 vCPUs (AMD EPYC).", "PBEsol+U relaxation (14 atoms, 4×4×4 k-mesh, spin-polarised, 5 steps): 32 s on 4 vCPUs (AMD EPYC).", "PBEsol+U single point with band energies, 3 runs (14 atoms, 5×5×5 k-mesh, spin-polarised): from 27 s (bands at 12 k-points) to 49 s (bands at 33 k-points) on 4 vCPUs (AMD EPYC), summing to 1.8 min.", "PBEsol+U DFPT permittivity and Born charges with their ground state (14 atoms, 5×5×5 k-mesh, further k-points of its own for the field's response, spin-polarised): 56 s on 16 vCPUs (AMD EPYC).", "phonopy, phonon spectrum and thermal properties from given force constants (14 atoms): 2 s on 4 vCPUs (AMD EPYC).", "phonopy, phonon density of states from given force constants (14 atoms): 2 s on 4 vCPUs (AMD EPYC).", "phonopy, phonon dispersion from given force constants (14 atoms): 1 s on 4 vCPUs (AMD EPYC).", "Together these used 20 vCPU-hours."]}}